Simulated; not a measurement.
{"material": "amorphous SiO₂/largely crystalline HfO₂ with an oxide layer of 75% Ge and 25% Mg", "family": "dipole layers between amorphous silica and largely crystalline hafnia", "design": {"dopant": "Mg", "codopant": "Ge", "share": 75}, "added_cations_1e14_per_cm2": {"Ge": 5.44, "Mg": 1.81}, "method": "Learned potentials made this structure. NEP89 quenched the two films, and PET-MAD relaxed them, and then, with every mass set to 25 u, melted the middle of the stack at 5000 K, held it at 3200 K for 4.5 ps, cooled it to 1400 K in 9 ps and then to 100 K, and relaxed it. r²SCAN at 500 eV (PAW, Γ point, dipole correction) then relaxed it for up to 12 steps, towards 0.12 eV/Å. Atoms tagged 0 stayed where the potentials put them, and those tagged 2 moved as one body. The undoped stacks' and crystalline oxides' values were calculated beforehand in the DFT code, with the same PAW files. A threshold shift is the vacuum step of a blank, which is the same stack with a layer of HfO₂, less this stack's.", "check_against_measurements": "This method missed its check: for six elements, differences between mean shifts were 0.32 V off, where 0.25 was allowed and predicting no change gives 0.44. That supports a large change's direction, and not its size. The other quantities are unchecked. No measured shift was compared for Ge.", "limits": "There is no silicon channel, gate metal or fixed charge, and the layer was put at the interface by hand. The potentials have no explicit long-range electrostatics. PET-MAD's energies favour large dipoles more than r²SCAN's do, so it probably exaggerates differences between layers. The slab's free faces can set its gap. The melt's height is fixed by an assumed volume for each oxide, which the added thickness mostly repeats.", "note": "This is one small glass. Its step scatters from glass to glass by 0.6 to 1.2 V, depending on the layer, so only the mean of many is a prediction. A state's shares are as the DFT code divides it among the atoms, and another division would give other shares.", "zero_of_the_shifts": "The blank only adds HfO₂ to HfO₂, which should shift nothing, yet its vacuum step lies 0.26 ± 0.05 V from that of the stack with no layer, for an unknown cause. So the zero of these shifts is unsure by about that much, and those from the blank were mostly more negative than the measured ones. This layer's mean shift is negative from the blank and positive from the stack with no layer, so the calculation doesn't show which way it moves a threshold.", "threshold_shift_of_all_cells_V": {"mean": -0.193, "standard_error": 0.07, "cells": 127, "mean_from_the_stack_with_no_layer": 0.063}, "r2SCAN": {"vacuum_step_hafnia_less_silica_eV": -1.262, "slab_gap_eV": 4.099, "highest_filled_state_shares": {"O": 0.92, "Si": 0.0, "Hf": 0.06, "Ge": 0.0, "Mg": 0.02}, "lowest_empty_state_shares": {"O": 0.39, "Si": 0.0, "Hf": 0.61, "Ge": 0.0, "Mg": 0.0}, "threshold_shift_V": -0.323, "largest_force_left_eV_per_angstrom": 0.097, "dopants": {"Ge": {"effective_coordination_number": 4.11, "oxygen_bond_angstrom": 1.759, "share_of_its_oxygens_on_Si": 0.27, "share_of_its_oxygens_on_Hf": 0.64}, "Mg": {"effective_coordination_number": 4.63, "oxygen_bond_angstrom": 2.047, "share_of_its_oxygens_on_Si": 0.0, "share_of_its_oxygens_on_Hf": 1.0}}, "Si_O_Si_bridges": 45, "oxygens_on_one_Si": 6, "O_O_bonds": 0}, "structure_from_the_learned_potentials": {"cell_angstrom": [10.5, 10.5, 29.0], "elements": "O O Si O O O O Si O O O Si O O O Si O Si Si O O O O O O O Si O Si Si O O O Si O O Si O Si O Si O O O O Si O O Si O Si O O O O Si O O Si O O Si Si O O Si Si O Si Si O O O Hf O Hf O Hf Hf Hf Hf Hf O O O O O Hf O O O O O O O Hf O Hf O Hf O Hf O O Hf O Hf O Hf O O O Hf O O O O Hf O O O O O Hf O Hf Hf O O O Hf O Hf O O O O Hf O Hf O O O O O O O O O Ge Ge O O O Mg O Ge O Mg O O O Ge O Ge Ge", "tags": "0111011001111001111101001101100101010000011001100000110001111011000011011112221212222212111212112221222111221211112221221212112112111111222221211111111111111111111111", "positions_angstrom": [[8.967, 6.445, 8.312], [10.013, 10.108, 12.684], [1.963, 2.759, 11.686], [5.058, 6.763, 9.86], [9.405, 0.626, 8.198], [8.506, 6.555, 12.512], [9.212, 4.937, 10.43], [9.169, 3.607, 6.443], [5.308, 5.463, 5.484], [4.764, 5.009, 11.768], [7.912, 1.286, 13.147], [7.476, 7.691, 11.975], [3.601, 7.681, 11.767], [7.286, 8.563, 8.075], [1.901, 3.538, 7.725], [0.815, 0.167, 11.921], [0.534, 0.206, 10.314], [2.016, 4.349, 9.1], [9.624, 10.382, 9.601], [2.907, 9.413, 9.822], [4.008, 9.13, 7.564], [3.6, 4.72, 9.279], [6.119, 5.39, 7.916], [0.86, 5.498, 8.985], [4.655, 10.276, 11.511], [5.436, 3.429, 13.716], [3.455, 10.267, 8.56], [7.301, 4.234, 12.03], [3.359, 9.25, 11.371], [6.698, 5.622, 6.365], [3.082, 10.198, 5.402], [8.456, 0.281, 10.69], [2.336, 0.606, 7.736], [8.48, 0.007, 12.312], [7.866, 4.524, 6.018], [0.93, 1.718, 12.353], [9.377, 0.523, 6.571], [7.292, 7.122, 6.009], [1.704, 3.716, 6.122], [3.676, 7.601, 5.269], [1.979, 0.696, 6.141], [2.112, 9.768, 12.281], [6.007, 7.187, 12.358], [3.804, 6.419, 7.449], [4.608, 0.813, 9.082], [4.867, 4.163, 15.06], [5.629, 2.411, 11.204], [8.884, 2.026, 6.118], [8.414, 7.812, 8.986], [9.402, 3.874, 8.028], [4.685, 5.792, 8.64], [0.396, 0.261, 5.993], [1.463, 3.505, 10.354], [2.263, 3.834, 12.835], [2.661, 4.949, 5.559], [9.754, 5.168, 8.933], [0.123, 4.007, 5.76], [9.876, 4.597, 12.978], [5.764, 3.755, 12.155], [3.434, 4.864, 14.902], [7.665, 7.6, 10.387], [7.172, 8.71, 6.441], [8.701, 5.018, 11.94], [3.185, 1.858, 11.146], [8.358, 9.813, 6.072], [4.127, 9.036, 5.948], [3.829, 6.07, 5.866], [2.122, 2.226, 5.565], [4.806, 6.615, 11.456], [4.603, 1.231, 10.715], [5.762, 9.239, 5.775], [9.659, 8.792, 9.267], [10.122, 7.423, 14.612], [7.397, 3.161, 17.93], [3.99, 1.785, 19.924], [3.923, 9.357, 22.196], [0.421, 5.476, 23.676], [2.17, 1.52, 23.3], [3.907, 8.558, 17.757], [7.418, 4.113, 22.206], [5.935, 5.696, 19.548], [2.171, 6.773, 23.304], [9.161, 5.523, 21.725], [7.423, 7.921, 23.731], [9.159, 0.272, 21.713], [0.421, 7.919, 23.727], [3.94, 9.704, 19.983], [0.42, 4.11, 22.202], [7.386, 9.719, 20.077], [2.513, 7.425, 18.961], [8.992, 9.336, 18.047], [5.674, 8.243, 21.916], [1.596, 2.43, 15.326], [2.17, 5.522, 21.721], [0.198, 6.773, 19.601], [1.492, 0.678, 16.367], [7.418, 2.668, 23.729], [7.42, 9.359, 22.197], [9.167, 2.997, 21.913], [9.04, 5.523, 19.549], [9.17, 8.243, 21.913], [0.42, 9.358, 22.198], [7.415, 0.226, 23.671], [7.556, 2.532, 16.039], [9.406, 8.822, 16.078], [0.465, 9.46, 20.015], [9.166, 1.522, 23.299], [5.669, 2.996, 21.915], [2.3, 0.497, 19.674], [5.672, 5.525, 21.723], [2.329, 1.808, 18.038], [8.48, 5.148, 15.201], [0.533, 2.898, 18.486], [9.329, 3.854, 18.156], [3.922, 0.223, 23.67], [2.172, 2.993, 21.91], [0.421, 2.666, 23.722], [9.214, 0.258, 19.429], [5.668, 0.273, 21.711], [3.921, 7.918, 23.727], [7.467, 4.246, 20.09], [2.171, 8.243, 21.912], [7.607, 6.904, 19.787], [5.672, 6.772, 23.309], [5.884, 0.658, 14.936], [3.896, 3.175, 18.475], [5.669, 1.519, 23.3], [7.562, 5.417, 17.816], [5.606, 4.146, 18.232], [0.413, 0.225, 23.669], [5.726, 0.38, 19.532], [0.446, 1.554, 19.957], [2.018, 5.617, 19.662], [10.33, 1.224, 17.508], [3.31, 7.79, 16.161], [7.684, 1.578, 19.147], [7.418, 5.476, 23.687], [9.17, 6.773, 23.309], [3.918, 2.665, 23.729], [3.921, 4.11, 22.204], [2.168, 0.27, 21.717], [2.13, 4.293, 18.141], [3.921, 5.475, 23.678], [3.892, 4.659, 20.021], [0.75, 9.62, 15.493], [0.924, 5.25, 15.099], [7.607, 7.701, 16.352], [7.654, 9.145, 12.616], [8.556, 10.412, 15.375], [0.876, 8.237, 18.714], [4.907, 1.172, 16.248], [5.831, 5.326, 15.606], [5.213, 7.156, 18.492], [0.415, 4.321, 20.104], [7.16, 8.361, 18.425], [4.431, 2.929, 16.084], [1.981, 3.942, 14.564], [5.682, 9.666, 17.935], [1.523, 7.612, 15.534], [3.53, 0.155, 16.303], [5.473, 1.686, 17.866], [0.311, 7.638, 17.166], [9.886, 5.72, 14.367], [1.953, 9.704, 18.057], [7.328, 6.004, 16.182], [7.559, 1.205, 14.89]]}, "structure_after_r2SCAN": {"cell_angstrom": [10.5, 10.5, 29.0], "elements": "O O Si O O O O Si O O O Si O O O Si O Si Si O O O O O O O Si O Si Si O O O Si O O Si O Si O Si O O O O Si O O Si O Si O O O O Si O O Si O O Si Si O O Si Si O Si Si O O O Hf O Hf O Hf Hf Hf Hf Hf O O O O O Hf O O O O O O O Hf O Hf O Hf O Hf O O Hf O Hf O Hf O O O Hf O O O O Hf O O O O O Hf O Hf Hf O O O Hf O Hf O O O O Hf O Hf O O O O O O O O O Ge Ge O O O Mg O Ge O Mg O O O Ge O Ge Ge", "tags": "0111011001111001111101001101100101010000011001100000110001111011000011011112221212222212111212112221222111221211112221221212112112111111222221211111111111111111111111", "positions_angstrom": [[8.967, 6.445, 8.312], [10.188, 9.821, 12.549], [1.995, 2.655, 11.683], [5.093, 6.711, 9.887], [9.405, 0.626, 8.198], [8.605, 6.462, 12.513], [9.206, 4.889, 10.411], [9.169, 3.607, 6.443], [5.308, 5.463, 5.484], [4.811, 4.941, 11.826], [8.305, 1.052, 13.282], [7.565, 7.577, 11.985], [3.688, 7.632, 11.796], [7.286, 8.563, 8.075], [1.901, 3.538, 7.725], [0.926, 0.052, 11.834], [0.643, 0.136, 10.225], [2.018, 4.348, 9.111], [9.695, 10.351, 9.57], [2.987, 9.355, 9.817], [4.008, 9.13, 7.564], [3.601, 4.722, 9.273], [6.119, 5.39, 7.916], [0.86, 5.498, 8.985], [4.758, 10.228, 11.484], [5.512, 3.272, 13.746], [3.455, 10.267, 8.56], [7.354, 4.16, 12.059], [3.476, 9.193, 11.356], [6.698, 5.622, 6.365], [3.082, 10.198, 5.402], [8.57, 0.228, 10.707], [2.336, 0.606, 7.736], [8.665, -0.175, 12.291], [7.866, 4.524, 6.018], [0.917, 1.608, 12.282], [9.377, 0.523, 6.571], [7.292, 7.122, 6.009], [1.704, 3.716, 6.122], [3.676, 7.601, 5.269], [1.979, 0.696, 6.141], [2.248, 9.74, 12.258], [6.092, 7.091, 12.375], [3.804, 6.419, 7.449], [4.608, 0.813, 9.082], [5.018, 3.772, 15.211], [5.644, 2.367, 11.223], [8.884, 2.026, 6.118], [8.414, 7.812, 8.986], [9.402, 3.874, 8.028], [4.685, 5.792, 8.64], [0.396, 0.261, 5.993], [1.529, 3.534, 10.42], [2.409, 3.551, 12.954], [2.661, 4.949, 5.559], [9.754, 5.168, 8.933], [0.123, 4.007, 5.76], [10.006, 4.383, 12.844], [5.82, 3.685, 12.201], [3.492, 4.319, 15.198], [7.698, 7.563, 10.389], [7.172, 8.71, 6.441], [8.77, 4.933, 11.948], [3.182, 1.742, 11.094], [8.358, 9.813, 6.072], [4.127, 9.036, 5.948], [3.829, 6.07, 5.866], [2.122, 2.226, 5.565], [4.876, 6.544, 11.488], [4.642, 1.187, 10.709], [5.762, 9.239, 5.775], [9.683, 8.77, 9.222], [10.613, 6.684, 14.766], [7.935, 2.517, 18.031], [4.521, 1.101, 19.982], [4.466, 8.666, 22.265], [0.964, 4.784, 23.745], [2.713, 0.829, 23.368], [4.437, 7.867, 17.859], [7.961, 3.422, 22.275], [6.456, 5.008, 19.639], [2.714, 6.081, 23.373], [9.704, 4.832, 21.793], [7.966, 7.229, 23.799], [9.702, -0.419, 21.782], [0.964, 7.227, 23.795], [4.458, 9.017, 20.05], [0.963, 3.418, 22.27], [7.925, 9.044, 20.151], [3.022, 6.755, 19.032], [9.486, 8.718, 18.093], [6.216, 7.551, 21.984], [2.107, 1.641, 15.264], [2.713, 4.831, 21.789], [0.723, 6.094, 19.655], [1.987, 0.005, 16.428], [7.961, 1.976, 23.797], [7.963, 8.668, 22.265], [9.71, 2.305, 21.981], [9.571, 4.862, 19.629], [9.713, 7.551, 21.981], [0.962, 8.666, 22.266], [7.958, -0.466, 23.739], [8.118, 1.95, 16.15], [9.823, 8.19, 16.141], [0.981, 8.783, 20.074], [9.709, 0.831, 23.367], [6.212, 2.305, 21.983], [2.834, -0.176, 19.74], [6.215, 4.833, 21.791], [2.833, 1.144, 18.104], [8.503, 4.692, 15.01], [1.054, 2.24, 18.568], [9.851, 3.21, 18.265], [4.465, -0.468, 23.738], [2.715, 2.302, 21.978], [0.964, 1.975, 23.79], [9.739, -0.391, 19.496], [6.211, -0.418, 21.779], [4.464, 7.226, 23.795], [8.007, 3.579, 20.158], [2.714, 7.552, 21.981], [8.129, 6.224, 19.848], [6.215, 6.08, 23.378], [6.335, 0.211, 14.942], [4.41, 2.506, 18.54], [6.211, 0.827, 23.368], [8.063, 4.745, 17.823], [6.144, 3.441, 18.362], [0.955, -0.466, 23.738], [6.26, -0.283, 19.581], [0.978, 0.885, 20.034], [2.546, 4.941, 19.733], [10.826, 0.579, 17.597], [3.789, 7.205, 16.238], [8.169, 0.895, 19.223], [7.96, 4.785, 23.755], [9.712, 6.082, 23.377], [4.46, 1.974, 23.797], [4.464, 3.418, 22.272], [2.711, -0.421, 21.785], [2.646, 3.634, 18.211], [4.463, 4.784, 23.747], [4.412, 3.975, 20.098], [1.155, 8.997, 15.534], [0.771, 4.052, 15.335], [8.031, 7.089, 16.488], [7.753, 9.036, 12.612], [8.947, 9.772, 15.384], [1.398, 7.569, 18.776], [5.315, 0.663, 16.233], [5.962, 4.903, 15.858], [5.701, 6.425, 18.556], [0.962, 3.648, 20.182], [7.706, 7.711, 18.531], [4.835, 2.425, 16.172], [2.176, 3.264, 14.673], [6.196, 8.97, 18.049], [1.999, 7.143, 15.61], [4.0, -0.424, 16.265], [5.936, 1.011, 17.865], [0.792, 7.035, 17.229], [10.115, 5.044, 14.475], [2.488, 9.048, 18.118], [7.582, 5.424, 16.278], [8.036, 0.665, 14.983]]}, "run_times": ["melt and quench of 2 cells with the learned potential PET-MAD, 64 runs (166 atoms): 1,960 to 6,501 s each on 4 vCPUs (AMD EPYC, Intel Xeon).", "r²SCAN relaxation, 128 runs (166 atoms): 92 to 930 s each on 16 vCPUs (AMD EPYC, Intel Xeon).", "HSE06 single point, 4 runs (166 atoms): 463 to 975 s each on 16 vCPUs (AMD EPYC, Intel Xeon)."]}